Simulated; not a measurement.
{"formula": "Ca4MnNb3N8", "space_group": "R-3m", "property": "band gap", "method": {"name": "HSE06, without phonons or spin–orbit coupling", "program": "dft", "known_error": "In our tests HSE06 left no gap in two magnets that are measured to have one of about 1 eV or more."}, "notes": ["The calculation keeps the crystal's symmetry, so it could miss a gap that needs orbitals or charges to order, or atoms to pair.", "The remaining notes are on the crystal's structure and ground state.", "r²SCAN can give a metal moments that are too large, or that the real one lacks, and can choose the wrong order."], "caution": "The crystal's structure or ground state is in some doubt; see the notes after the results.", "values": {"band_gap_eV": 0.0}, "structure": {"cell": {"a": 6.386, "c": 16.469}, "sites": [["Ca", "3a", 0, 0, 0], ["Ca", "9e", 0.5, 0, 0], ["Mn", "3b", 0, 0, 0.5], ["Nb", "9d", 0.5, 0, 0.5], ["N", "6c", 0, 0, 0.2382], ["N", "18h", 0.161, 0.839, 0.0967]], "relaxed_in": "r²SCAN", "starting_structure": "a calculated one from the Alexandria database"}, "ground_state": {"method": "r²SCAN", "program": "dft", "energy_above_hull_meV_per_atom": 49, "band_gap_eV": 0.0, "magnetic_order": "ferromagnetic"}, "notes_on_the_results": {"notes": ["Neither spin has a gap at the Fermi level in HSE06.", "The remaining notes are on the crystal's structure and ground state.", "Without a U, r²SCAN may turn an insulating nitride with moments into a metal: in our tests HSE06 opened a gap of over 0.3 eV in 12 of 40 such metals."]}, "run_times": {"this_property": ["HSE06 single point with band energies, 2 runs (16 atoms, 75 k-points, bands at 8 k-points, spin-polarised): 1.8 to 3.2 min each on 16 vCPUs (Intel Xeon).", "PBEsol+U single point, 2 runs (16 atoms, 16 k-points, spin-polarised): 7 to 10 s each on 4 vCPUs (Intel Xeon).", "PBEsol+U search for the lowest filling of the orbitals (16 atoms, 16 k-points, spin-polarised, light settings): 3.1 min on 4 vCPUs (Intel Xeon).", "Together these used 93 vCPU-minutes."]}}